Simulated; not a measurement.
{"formula": "C10H6OS2", "space_group": "P2_12_12_1", "property": "Bader charges", "method": {"name": "r²SCAN+rVV10, with Bader's analysis of the density", "program": "our DFT code", "known_error": "In our tests on over 100 crystals, our DFT code's and VASP's mean charges of an element differed by 0.01 e in the median, and by about 0.3 e at most, in perchlorates, where our DFT code's match a calculation with all the electrons."}, "notes": ["Sites are numbered by element in the order of the structure's list, and are given only where an element's atoms differ by 0.05 e or more.", "A Bader charge is not an oxidation state: in a salt it's usually smaller, and in an alloy it also counts how the atoms share the space.", "Our own script averages the atoms' charges, and gives any maximum of the density on a bond between two like atoms of a non-metal or metalloid to those atoms.", "The remaining notes are on the crystal's structure and ground state.", "In a crystal of molecules, the gap in r²SCAN+rVV10 was typically 35 to 45% narrower than by G₀W₀ in our tests."], "structure": {"cell": {"a": 5.674, "b": 9.324, "c": 16.61}, "sites": [["C", "4a", -0.0016, 0.082, 0.4238], ["C", "4a", 0.0527, 0.2295, 0.8832], ["C", "4a", 0.0615, 0.4663, 0.0254], ["C", "4a", 0.06, 0.651, 0.679], ["C", "4a", 0.0801, 0.349, 0.2512], ["C", "4a", 0.1046, 0.9422, 0.5338], ["C", "4a", 0.1084, 0.8321, 0.5935], ["C", "4a", 0.2017, 0.4599, 0.2862], ["C", "4a", 0.2071, 0.1463, 0.4449], ["C", "4a", 0.2197, 0.2885, 0.1902], ["H", "4a", 0.095, 0.8157, 0.2313], ["H", "4a", 0.1086, 0.6166, 0.1265], ["H", "4a", 0.1439, 0.5287, 0.3345], ["H", "4a", 0.2197, 0.4026, 0.0316], ["H", "4a", 0.2262, 0.2143, 0.9084], ["H", "4a", 0.2061, 0.7634, 0.9169], ["O", "4a", 0.186, 0.1788, 0.1378], ["S", "4a", 0.0219, 0.5114, 0.7449], ["S", "4a", 0.1688, 0.9345, 0.0272]], "relaxed_in": "r²SCAN+rVV10", "starting_structure": "a measured one from the Crystallography Open Database"}, "values": {"mean_charges_e": {"C": 0.0, "H": 0.1, "O": -1.16, "S": 0.29}, "charges_of_unlike_sites_e": {"C1": 0.0, "C2": 0.01, "C3": -0.01, "C4": -0.23, "C5": 0.03, "C6": -0.21, "C7": 0.43, "C8": -0.25, "C9": -0.28, "C10": 0.49}, "mean_basin_volumes_Å3": {"C": 11.2, "H": 6.5, "O": 13.6, "S": 26.2}}, "ground_state": {"method": "r²SCAN+rVV10", "program": "our DFT code", "energy_above_hull_meV_per_atom": 268, "magnetic_order": "none"}, "run_times": {"this_property": ["Our DFT code, r²SCAN+rVV10 single point with Bader charges (76 atoms, 48 k-points): 80 s on 16 vCPUs (Intel Xeon)."]}}